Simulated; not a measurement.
{"formula": "Mg2(PO4)Cl", "space_group": "Pna2_1", "property": "Seebeck coefficient against doping and temperature", "of": {"carriers": "holes"}, "method": {"name": "Boltzmann equation at a constant relaxation time, on HSE06's bands with spin–orbit coupling, as our own script fitted them to its levels and r²SCAN's", "program": "The DFT code and BoltzTraP2 26.3.1", "known_error": "In our only tests with gaps over 1 eV in r²SCAN, on three oxides and TiCoSb, whose gaps reach 2.2 eV, it fell short of all 14 measured coefficients, typically by a third. Our checks add no k-points between the lines that a note describes, so a value can occasionally be off by several times what they show, above all where many bands cross near an edge, as in a supercell."}, "notes": ["Each mass is that of one parabolic band with as many holes and the same conductivity or Seebeck coefficient.", "The values without an axis are for grains of all orientations side by side.", "While one sign of carrier conducts, the coefficient depends on how the relaxation time changes with energy, and not on its length. The second set of values has scattering in proportion to the density of states, which in doped crystals missed measurements by more, nearly always falling short, and sometimes had the wrong sign.", "Doping only moves the Fermi level in the static crystal's bands, which is crude at 10²¹ per cm³. Phonon drag and polarons are left out, and whether the crystal can be so doped or so heated isn't calculated.", "The remaining notes are on the crystal's structure and ground state.", "The gap in r²SCAN is typically 20 to 30% too narrow, by our tests."], "caution": "Some of these results are doubtful; see the notes after them.", "structure": {"cell": {"a": 10.961, "b": 7.913, "c": 4.812}, "sites": [["Mg", "4a", 0.1213, 0.0978, 0], ["Mg", "4a", 0.1276, 0.6644, 0.007], ["P", "4a", 0.167, 0.88, 0.4516], ["O", "4a", 0.0425, 0.8781, 0.2945], ["O", "4a", 0.1521, 0.8808, 0.7679], ["O", "4a", 0.2305, 0.0405, 0.3457], ["O", "4a", 0.2335, 0.7215, 0.3465], ["Cl", "4a", 0.0623, 0.3775, 0.2544]], "relaxed_in": "r²SCAN", "starting_structure": "a calculated one from the Materials Project"}, "values": {"net_doping_per_cm3": [1e+18, 1e+19, 1e+20, 1e+21], "seebeck_coefficient_microvolt_per_K": {"300 K": [820, 622, 424, 224], "600 K": [873, 675, 476, 278], "900 K": [892, 693, 495, 295]}, "seebeck_coefficient_with_scattering_by_density_of_states_microvolt_per_K": {"300 K": [882, 684, 486, 293], "600 K": [935, 737, 538, 338], "900 K": [935, 736, 538, 336]}, "seebeck_coefficient_by_axis_microvolt_per_K": {"a": {"300 K": [812, 614, 414, 210], "600 K": [829, 630, 432, 229], "900 K": [851, 653, 454, 254]}, "b": {"300 K": [812, 613, 414, 213], "600 K": [834, 635, 436, 235], "900 K": [849, 650, 452, 251]}, "c": {"300 K": [837, 638, 440, 246], "600 K": [920, 721, 523, 325], "900 K": [923, 725, 526, 325]}}, "conductivity_over_relaxation_time_1e18_per_ohm_m_s": {"300 K": [0.00079, 0.0079, 0.079, 0.74], "600 K": [0.00062, 0.0062, 0.062, 0.61], "900 K": [0.00059, 0.0058, 0.058, 0.58]}, "conductivity_over_relaxation_time_by_axis_1e18_per_ohm_m_s": {"a": {"300 K": [0.00063, 0.0063, 0.063, 0.6], "600 K": [0.0004, 0.004, 0.04, 0.37], "900 K": [0.0003, 0.003, 0.03, 0.29]}, "b": {"300 K": [0.00091, 0.009, 0.09, 0.84], "600 K": [0.00059, 0.0059, 0.058, 0.56], "900 K": [0.00045, 0.0045, 0.045, 0.43]}, "c": {"300 K": [0.00083, 0.0083, 0.083, 0.78], "600 K": [0.00089, 0.0089, 0.089, 0.9], "900 K": [0.001, 0.01, 0.1, 1.0]}}, "fermi_level_below_the_valence_band_top_eV": {"300 K": [-0.21, -0.15, -0.09, -0.03], "600 K": [-0.45, -0.33, -0.21, -0.08], "900 K": [-0.69, -0.51, -0.33, -0.15]}, "conductivity_mass_in_electron_masses": {"300 K": [36, 36, 36, 38], "600 K": [45, 45, 45, 46], "900 K": [48, 48, 48, 49]}, "seebeck_mass_in_electron_masses": {"300 K": [13, 13, 13, 12], "600 K": [9.5, 9.5, 9.4, 9.2], "900 K": [7.3, 7.3, 7.3, 7.0]}, "highest_power_factor_over_relaxation_time_1e10_W_per_m_K2_s": {"300 K": 3.7, "600 K": 4.7, "900 K": 5.0}, "doping_at_that_power_factor_per_cm3": {"300 K": 1e+21, "600 K": 1e+21, "900 K": 1e+21}, "seebeck_coefficient_at_that_power_factor_microvolt_per_K": {"300 K": 224, "600 K": 278, "900 K": 295}, "gap_of_these_bands_eV": 6.85}, "ground_state": {"method": "r²SCAN", "program": "dft", "energy_above_hull_meV_per_atom": 3, "magnetic_order": "none"}, "notes_on_the_results": {"notes": ["The holes are so heavy that they may hop rather than move in bands, which the calculation assumes.", "The bands are r²SCAN's, corrected by a fit to HSE06's own levels at 38 k-points. Near the edges the fit misses a point that is left out of it by about 6 meV, on average.", "The bands have a gap of 6.85 eV, against a gap of 6.03 eV in r²SCAN with spin–orbit coupling.", "Within 0.3 eV of their top, the valence bands have maxima at the zone-boundary point k = (0, 0.5, 0.5) (one valley), at the zone-boundary point k = (0, 0.5, 0) (one valley, 0.02 eV lower) and at the zone-boundary point k = (0.5, 0, 0.5) (one valley, shared by 2 bands, 0.06 eV lower). Here k is in the reciprocal axes of the conventional cell. Valleys with a barrier of under 15 meV between them count as one. Where two bands cross, the interpolation can make the crossing look like a valley.", "The sums count the calculated bands' states within 1.2 eV of the band edges, with BoltzTraP2's limit on the Fermi function's argument (fd._FD_XMAX) set to 60. For the second set, our script finds the mean squared velocity at each energy in bins of 0.005 meV, on up to eight randomly shifted k-meshes.", "BoltzTraP2 interpolated the bands from 212 k-points that symmetry leaves distinct, and misses further points near the edges by about 1 meV. The crystal's lattice planes lie up to 11.0 Å apart, so each k-point near a band edge was put on a line of 12 across the zone, at right angles to those planes. As a check, the sums were repeated with lines of half as many, and with a Fourier series that is smoother from one line to the next, each time with other random shifts. That changes the given tables of Seebeck coefficients and conductivities by 4% or less, with a coefficient's size taken as at least 86 μV/K and at most 500.", "The highest power factor is sought among the dopings of 10¹⁷ to 10²¹ per cm³ that give the coefficient the carriers' own sign, and leave the Fermi level within 0.5 eV of the gap. At 300, 600 and 900 K it is still rising at one of those limits."]}, "run_times": {"this_property": ["r²SCAN+SOC single point with band energies, 5 runs (32 atoms, 45 k-points): from 18 s (bands at 4 k-points) to 1.7 min (bands at 8 k-points) on 16 vCPUs, summing to 4.4 min.", "Gaussian-process model of a hybrid's correction to the bands, 3 runs: 1 to 2 s each on 4 vCPUs (AMD EPYC), summing to 5 s.", "HSE06+SOC single point with band energies, 5 runs (32 atoms, 18 k-points, bands at 6 k-points, light settings): 4.5 to 7.2 min each on 32 vCPUs (Intel Xeon), summing to 30 min.", "r²SCAN+SOC single point with band energies, 2 runs (32 atoms, 45 k-points, bands at 69 k-points): 89 s to 4.3 min each on 16 vCPUs (Intel Xeon).", "BoltzTraP2, band interpolation and Boltzmann transport, 3 runs (32 atoms, 40 bands): from 70 s (212 irreducible k-points) to 76 s (151 irreducible k-points) on 4 vCPUs (AMD EPYC), summing to 3.6 min.", "BoltzTraP2, band interpolation and search for valleys (32 atoms, 40 bands, 80 irreducible k-points): 5 s on 4 vCPUs (AMD EPYC).", "Together these used 19 vCPU-hours."]}}